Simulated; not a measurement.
{"formula": "Sn4SbAsTe2", "space_group": "P2/m", "property": "optical response and colour of a metal", "method": {"name": "r²SCAN+rVV10", "program": "dft", "known_error": "In our tests on 21 metals, its reflectance near 633 nm missed the measured one by 4 percentage points in the median, but by 19 to 28 in copper, TiN and AuAl₂, and in an earlier test by 38 in VN."}, "notes": ["The spectrum is that of independent particles, without local fields or spin–orbit coupling. The free electrons' damping isn't calculated, but taken as 0.1 eV. The transitions between bands are smeared by 0.1 eV, and their lifetimes, which would smooth peaks and dips, are left out.", "A reflectance is a flat surface's at normal incidence, and the colour is that of its mirror reflection in daylight. They and ε are means over polarisations. The film is free-standing and has that mean ε, and the sunlight is AM1.5G. The sphere is far smaller than the wavelength, and a value for a range is a mean over photon energy. The dip is the lowest clear local minimum from 390 to 750 nm, and its place is only rough.", "The lowest plasmon is taken as the first energy at which ε₁ rises through zero with an ε₂ under 2, or under 5 if that zero is sharp. The strongest peak of energy loss can lie far higher. Over 8 eV ε₁ often grazes zero, so the plasmon can be many eV wide, and another zero could have counted. Its energy hasn't been tested against measurement."], "structure": {"cell": {"a": 7.449, "b": 4.258, "c": 7.585, "beta": 109.12}, "sites": [["Sn", "2m", 0.2658, 0, 0.7732], ["Sn", "2n", 0.2542, 0.5, 0.2307], ["Sb", "1a", 0, 0, 0], ["As", "1e", 0.5, 0.5, 0], ["Te", "1f", 0, 0.5, 0.5], ["Te", "1g", 0.5, 0, 0.5]], "relaxed_in": "r²SCAN+rVV10", "starting_structure": "a calculated one from the Alexandria database"}, "values": {"unscreened_plasma_energy_of_free_electrons_eV": 6.12, "least_unscreened_plasma_energy_over_polarisations_eV": 5.69, "polarisation_of_plasmon_and_onset": "in the direction in which the crystal conducts best", "lowest_plasmon_eV": 15.25, "interband_onset_eV": null, "reflectance_percent": {"450 nm": 77, "550 nm": 70, "633 nm": 74, "650 nm": 75}, "permittivity_at_633_nm": {"ε1": -20, "ε2": 31}, "dip_in_reflectance": {"wavelength_nm": 560, "reflectance_percent": 70}, "interband_ε2": {"0.5 eV": 27, "0.75 eV": 6.5, "1 eV": 9.0, "1.25 eV": 41, "1.5 eV": 73, "2 eV": 29, "3 eV": 12, "5 eV": 2.7}, "plasmonic_quality_−ε1/ε2_at_633_nm": 0.66, "colour_CIELAB": {"L*": 88, "a*": 2, "b*": -4, "C*": 5}, "sunlight_absorbed_by_an_opaque_piece_percent": 27, "daylight_through_a_10_nm_film_percent": 12, "width_of_hyperbolic_range_eV": 0.0, "absorption_of_a_small_sphere_in_water_um2_per_um3": {"400 to 700 nm": 7.9, "700 to 1350 nm": 2.9}, "mean_interband_ε2_from_800_to_2500_nm": 28}, "ground_state": {"method": "r²SCAN+rVV10", "program": "dft", "energy_above_hull_meV_per_atom": 45, "magnetic_order": "none"}, "notes_on_the_results": {"notes": ["The free electrons' plasma energy is 6.12 eV (6.4 along b, 6.2 nearly perpendicular to the bc plane and 5.7 at 9° from c). The plasmon is given for light polarised in the direction in which the crystal conducts best. That polarisation's ε₁ first rises through zero at 1.06 eV, but with an ε₂ of 15 that is too damped to count as a plasmon. The lowest zero that is sharp, or has little loss, is the plasmon at 15.25 eV.", "Up to 8 eV, the mean ε₂ of the transitions between bands has local peaks of 73 at 1.5 eV and 5.4 at 6.4 eV. For light polarised in the direction in which the crystal conducts best, the ε₂ of the transitions between bands is already over 1 at 0.3 eV, the lowest energy that is looked at, so no onset is given. A clear window, in which it stays under 1 just above the plasmon, is looked for only where the plasmon lies under 5 eV.", "Between 0.5 and 5 eV, a small sphere of it in water absorbs with its most prominent peak at 4.87 eV, where its cross-section for each volume is 190 μm² per μm³ and ε is −3.2 + 2.6i for the polarisation that absorbs most. The sphere's plasmon needs ε₁ near −3.5 and a small ε₂.", "From 0.92 eV to 1.06 eV, ε₁ is negative for one polarisation and positive for another, and that is the widest of several such stretches. But to count as hyperbolic it has to be larger in size than ε₂ in both, and no such range is 0.05 eV wide. Within that stretch it comes nearest at 0.99 eV, where ε is −12 + 12i along b and 15 + 15i perpendicular to the ab plane."]}, "run_times": {"this_property": ["r²SCAN+rVV10 single point with independent-particle optics (8 atoms, 250 k-points, 123 bands, k·p interpolation between the k-points): 57 s on 16 vCPUs (AMD EPYC)."]}}